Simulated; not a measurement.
{"formula": "Y2CoSe", "space_group": "Cmcm", "property": "orbital make-up of the electronic states", "method": {"name": "r²SCAN, with Löwdin's projections of the states", "program": "our DFT code", "known_error": "In our tests on 61 crystals, our DFT code and VASP agreed within 0.05 eV on a centre and 1 point on a share nine times in ten, but another choice of orbitals often changes a share by 10 to 60% of itself, and typically moves a centre by 0.1 eV, or by 0.3 for an early metal's d and 0.7 for a metal's p."}, "notes": ["Our DFT code projects the states on free atoms' orbitals, made orthogonal by Löwdin's method, and our own script averages over energy, so counts and shares are approximate.", "A shell's centre is the mean energy of the middle 80% of its filled states, over all its element's atoms, and its marks are the means around their 10% and 90% points. Its count includes its share of the bonds, so a formally empty shell has one too.", "Energies are from the Fermi level, and states are counted down to −12 eV, or −17 for Y 4d and Se 4p. A shell may have gaps between its marks, so its centre is a mean and needn't be a level. Weight in a distant band can pull a mark far out, and the centre too.", "Densities of states are of both spins, and are converged to about 5%, except beside narrow peaks and in dips. Those at the Fermi level are averaged over about 0.1 eV, so beside a steep edge they take in its tail.", "The rest of the states lies in shells that aren't named, such as most elements' outer s, or in no orbital, as between the atoms. Most metals' empty p shells aren't projected on, so their neighbours' counts and shares take in part of that weight.", "The d shell of Y is wide enough to take in part of the neighbours' states, so its weight in the filled states and at the Fermi level can be too high.", "These states are calculated without spin–orbit coupling, which would split Se 4p.", "The remaining notes are on the crystal's structure and ground state.", "r²SCAN can give a metal moments that are too large, or that the real one lacks, and can choose the wrong order."], "values": {"filled_shells": {"Y 4d": {"electrons_per_atom": 2.1, "centre_eV": -2.57, "lower_mark_eV": -7.3, "upper_mark_eV": -0.4}, "Co 3d": {"electrons_per_atom": 7.8, "centre_eV": -2.25, "lower_mark_eV": -3.7, "upper_mark_eV": -0.9}, "Se 4p": {"electrons_per_atom": 4.6, "centre_eV": -4.99, "lower_mark_eV": -6.2, "upper_mark_eV": -3.9}}, "states_at_the_fermi_level_per_eV_per_atom": 0.39, "mean_states_per_eV_per_atom_in_ranges_from_the_fermi_level": {"−1.5 to 0 eV": 0.66, "−0.3 to 0 eV": 0.32, "0 to 0.3 eV": 0.55, "0 to 1.5 eV": 0.87}, "shares_at_the_fermi_level_percent": {"Y 4d": 65, "Co 3d": 21, "Se 4p": 3, "the rest": 11}, "states_at_the_fermi_level_per_eV_per_atom_of_its_element": {"Y 4d": 0.51, "Co 3d": 0.33, "Se 4p": 0.052}}, "structure": {"cell": {"a": 4.065, "b": 22.552, "c": 3.981}, "sites": [["Y", "4c", 0, 0.0648, 0.25], ["Y", "4c", 0, 0.321, 0.25], ["Co", "4c", 0, 0.4756, 0.25], ["Se", "4c", 0, 0.1929, 0.25]], "relaxed_in": "r²SCAN", "starting_structure": "a calculated one from the Alexandria database"}, "ground_state": {"method": "r²SCAN", "program": "our DFT code", "energy_above_hull_meV_per_atom": 28, "magnetic_order": "antiferromagnetic"}, "notes_on_the_results": {"notes": ["Within 1.5 eV of the Fermi level the density of states, per eV and atom and averaged over about 0.1 eV, is highest (1.24) at −0.75 eV. It stays above half of that from −1.08 to −0.53 eV. Within 1.5 eV of the Fermi level it is lowest (0.31) at −0.15 eV."]}, "run_times": {"this_property": ["Our DFT code, r²SCAN single point with density of states (16 atoms, 180 k-points, 816-point k-mesh for the density of states, spin-polarised): 3.8 min on 16 vCPUs (AMD EPYC)."]}}